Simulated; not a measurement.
{"formula": "SrMo2O4(PO4)2", "space_group": "P2_1/c", "property": "band gap", "method": {"name": "HSE06, without phonons or spin–orbit coupling, but for the values that name the coupling", "program": "dft"}, "notes": ["HSE06's band edges were sought on its k-mesh, at points where the ground state's bands lie at or near their edges, and where its own levels pointed to a narrower gap. So a place that symmetry doesn't fix is usually taken from those bands, and is only rough.", "Coordinates of k are in the reciprocal axes of the conventional cell."], "values": {"band_gap_eV": 4.19, "gap_type": "indirect", "valence_top_at": "Γ", "conduction_bottom_at": "near k = (0.33, 0, 0)", "least_direct_gap_eV": 4.24, "least_direct_gap_at": "near k = (0.15, 0, 0.03)", "band_gap_with_spin_orbit_eV": 4.18}, "structure": {"cell": {"a": 6.345, "b": 12.307, "c": 11.829, "beta": 92.12}, "sites": [["Sr", "4e", 0.0057, 0.1255, 0.236], ["Mo", "4e", 0.2526, 0.1292, 0.5952], ["Mo", "4e", 0.2532, 0.6152, 0.5992], ["P", "4e", 0.243, 0.1231, 0.9583], ["P", "4e", 0.2423, 0.5653, 0.8887], ["O", "4e", 0.0584, 0.0827, 0.8799], ["O", "4e", 0.066, 0.6478, 0.9106], ["O", "4e", 0.1927, 0.0458, 0.4384], ["O", "4e", 0.2153, 0.6341, 0.4566], ["O", "4e", 0.2315, 0.2457, 0.9717], ["O", "4e", 0.2406, 0.0642, 0.0719], ["O", "4e", 0.233, 0.743, 0.6547], ["O", "4e", 0.2363, 0.0092, 0.6673], ["O", "4e", 0.2589, 0.5436, 0.7617], ["O", "4e", 0.2758, 0.225, 0.6998], ["O", "4e", 0.446, 0.0929, 0.8958], ["O", "4e", 0.4477, 0.6154, 0.9391]], "relaxed_in": "r²SCAN", "starting_structure": "a calculated one from the Open Quantum Materials Database"}, "ground_state": {"method": "r²SCAN", "program": "dft", "energy_above_hull_meV_per_atom": 0, "band_gap_eV": 3.0, "magnetic_order": "none"}, "notes_on_the_results": {"notes": ["The gap with spin–orbit coupling is HSE06's, less the 0.01 eV that the coupling takes from the gap in r²SCAN on this structure."], "on_the_method": {"known_error": "In our tests on 35 oxides of early transition metals to which it gave over 4 eV, HSE06's gap was always wider than the measured one, mostly an edge of absorption, by 1.0 eV on average."}}, "run_times": {"this_property": ["HSE06 single point with band energies (68 atoms, 6 k-points, bands at 8 k-points): 93 s on 32 vCPUs (Intel Xeon).", "r²SCAN+SOC single point with band energies (68 atoms, 12 k-points, with a search for the band edges over many further k-points): 59 s on 16 vCPUs (AMD EPYC).", "Together these used 65 vCPU-minutes.", "Of these, the runs added for a study of the band edges with spin–orbit coupling (methods run: r²SCAN+SOC) used 16 vCPU-minutes.", "A calculation may also rest on runs that weren't added for it."]}}